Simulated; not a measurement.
{"formula": "Ca2ScHfO6", "space_group": "P2_1/c", "property": "orbital make-up of the electronic states", "method": {"name": "r²SCAN, with Löwdin's projections of the states", "program": "our DFT code", "known_error": "In our tests on 61 crystals, our DFT code and VASP agreed within 0.05 eV on a centre and 1 point on a share nine times in ten, but another choice of orbitals often changes a share by 10 to 60% of itself, and typically moves a centre by 0.1 eV, or by 0.3 for an early metal's d and 0.7 for a metal's p."}, "notes": ["Our DFT code projects the states on free atoms' orbitals, made orthogonal by Löwdin's method, and our own script averages over energy, so counts and shares are approximate.", "A shell's centre is the mean energy of the middle 80% of its filled states, over all its element's atoms, and its marks are the means around their 10% and 90% points. Its count includes its share of the bonds, so a formally empty shell has one too.", "What a shell has below the lowest energy that is counted, as in the 2s bands of N, O and F, is left out, so its count can be short.", "Energies are from the Fermi level, and states are counted down to −12 eV. A shell may have gaps between its marks, so its centre is a mean and needn't be a level. Weight in a distant band can pull a mark far out, and the centre too.", "Densities of states are of both spins, and are converged to about 5%, except beside narrow peaks and in dips. Those at the Fermi level are averaged over about 0.1 eV, so beside a steep edge they take in its tail.", "The rest of the states lies in shells that aren't named, such as most elements' outer s, or in no orbital, as between the atoms. Most metals' empty p shells aren't projected on, so their neighbours' counts and shares take in part of that weight.", "The empty d shell of Ca is projected on for the shares, and not for the counts.", "The d shells of Ca and Sc are wide enough to take in part of the neighbours' states, so their weight in the filled states and at the Fermi level can be too high.", "These states are calculated without spin–orbit coupling, which would split Hf 5d.", "The remaining notes are on the crystal's structure and ground state.", "r²SCAN can give a metal moments that are too large, or that the real one lacks, and can choose the wrong order."], "caution": "The crystal's structure or ground state is in some doubt; see the notes after the results.", "values": {"filled_shells": {"Sc 3d": {"electrons_per_atom": 1.2, "centre_eV": -2.18, "lower_mark_eV": -3.3, "upper_mark_eV": -0.8}, "Hf 5d": {"electrons_per_atom": 1.8, "centre_eV": -2.64, "lower_mark_eV": -3.3, "upper_mark_eV": -1.4}, "O 2p": {"electrons_per_atom": 5.0, "centre_eV": -1.58, "lower_mark_eV": -3.1, "upper_mark_eV": -0.3}}, "states_at_the_fermi_level_per_eV_per_atom": 0.73, "mean_states_per_eV_per_atom_in_ranges_from_the_fermi_level": {"−1.5 to 0 eV": 1.06, "−0.3 to 0 eV": 0.75, "0 to 0.3 eV": 0.33, "0 to 1.5 eV": 0.066}, "shares_at_the_fermi_level_percent": {"O 2p": 95, "Ca 3d": 2, "Sc 3d": 1, "Hf 5d": 1, "the rest": 2}, "states_at_the_fermi_level_per_eV_per_atom_of_its_element": {"Ca 3d": 0.068, "Sc 3d": 0.059, "Hf 5d": 0.042, "O 2p": 1.15}}, "structure": {"cell": {"a": 5.577, "b": 5.773, "c": 9.614, "beta": 125.04}, "sites": [["Ca", "4e", 0.2302, 0.0549, 0.7481], ["Sc", "2a", 0, 0, 0], ["Hf", "2d", 0.5, 0, 0.5], ["O", "4e", 0.1469, 0.2049, 0.4416], ["O", "4e", 0.2358, 0.7092, 0.4378], ["O", "4e", 0.3649, 0.0432, 0.2513]], "relaxed_in": "r²SCAN", "starting_structure": "a calculated one from the Alexandria database"}, "ground_state": {"method": "r²SCAN", "program": "our DFT code", "energy_above_hull_meV_per_atom": 113, "magnetic_order": "ferromagnetic", "kind_of_order_is_decided_in_this_method": false}, "notes_on_the_results": {"notes": ["Within 1.5 eV of the Fermi level the density of states, per eV and atom and averaged over about 0.1 eV, is highest (1.61) at −0.45 eV. It stays above half of that from −2.23 to −0.23 eV, which reaches beyond those 1.5 eV. Within 1.5 eV of the Fermi level it is lowest (0.000) at the upper end of that range.", "The remaining notes are on the crystal's structure and ground state.", "The crystal's carriers and moments are those of holes in its anions' p bands. A functional without exact exchange spreads such holes too far, and so can a hybrid on the same symmetric structure. A real crystal would probably trap them, on single anions or in bonds between two, and not be a magnetic metal."]}, "run_times": {"this_property": ["Our DFT code, r²SCAN single point with density of states, 2 runs (20 atoms, 210 k-points, 1,296-point k-mesh for the density of states, spin-polarised): 2.8 to 2.9 min each on 16 vCPUs (AMD EPYC).", "Of these, the runs added for the analysis of the shells (methods run: r²SCAN) used 47 vCPU-minutes.", "Of these, the runs added for the analysis of the Fermi level (methods run: r²SCAN) used 45 vCPU-minutes.", "A calculation may also rest on runs that weren't added for it."]}}